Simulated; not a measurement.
{"formula": "Ni2PTe2", "space_group": "P6_3/mmc", "property": "relaxed structure and formation energy", "method": {"name": "r²SCAN+rVV10", "program": "dft", "known_error": "On layered crystals in our tests, it missed measured formation enthalpies by 0.08 eV per atom and volumes by 1.9% on average. Its competing phases and elements may have used any of our builds. Put on one zero, their energies agreed within 0.13 meV per atom in nine of ten, but about one magnetic run in fifty ended in another state."}, "notes": ["A learned potential took the relaxation's first steps, and DFT finished it. No distortion of lower symmetry was looked for, except any that an order of spins or orbitals brings, so the crystal may be unstable against one.", "The values with spin–orbit coupling rest on a further run, with no atom moved. All the others leave it out.", "The hull is built from a list of measured and predicted phases of these elements, in the same method. Most of those were relaxed by a learned potential and then loosely by DFT, which in a few left the potential's cell as it was.", "In our tests the cohesive energies of 22 transition metals missed by 0.4 eV per atom on average, and a compound carries its elements' errors in proportion.", "The states at the Fermi level are averaged over about 0.1 eV.", "Our list of phases has no other structure of this formula, so none was compared."], "structure": {"cell": {"a": 3.565, "c": 17.787}, "sites": [["Ni", "4e", 0, 0, 0.1837], ["P", "2c", "1/3", "2/3", 0.25], ["Te", "4f", "1/3", "2/3", 0.6014]], "relaxed_in": "r²SCAN+rVV10", "before_relaxation": {"source": "a guess, made by putting other elements into another crystal's structure, and relaxing or resizing it with learned potentials", "space_group": "P6_3/mmc", "cell": {"a": 3.621, "c": 17.636}, "sites": [["Ni", "4e", 0, 0, 0.183], ["P", "2c", "1/3", "2/3", 0.25], ["Te", "4f", "1/3", "2/3", 0.603]]}}, "values": {"formation_energy_eV_per_atom": -0.268, "energy_above_hull_meV_per_atom": 79, "cohesive_energy_eV_per_atom": 3.94, "band_gap_eV": 0.0, "states_at_fermi_level_per_eV_per_atom": 0.5, "unenhanced_sommerfeld_coefficient_mJ_per_K2_per_mol_of_atoms": 1.17, "density_g_per_cm3": 6.85, "volume_Å3_per_atom": 19.58, "magnetic_order": "none", "formation_energy_with_spin_orbit_eV_per_atom": -0.267, "band_gap_with_spin_orbit_eV": 0.0, "states_at_fermi_level_with_spin_orbit_per_eV_per_atom": 0.51, "dimensions_of_bonding": 2, "is_polar": false, "nearest_neighbours_Å": {"Ni–Ni": 2.36, "Ni–P": 2.37, "Ni–Te": 2.53}, "neighbours": {"Ni": "1 Ni at 2.36 Å, 3 P at 2.37 Å and 3 Te at 2.53 Å [NiP₃Te₃ octahedron, angles 86 to 97°]", "P": "6 Ni at 2.37 Å", "Te": "3 Ni at 2.53 Å"}, "lowest_mixture_of_other_formulas": [{"formula": "NiTe2", "space_group": "P-3m1", "share_of_atoms": 0.6, "formation_energy_eV_per_atom": -0.245, "structure_is_from": "the Materials Project"}, {"formula": "Ni5P4", "space_group": "P6_3mc", "share_of_atoms": 0.3, "formation_energy_eV_per_atom": -0.517, "structure_is_from": "the Materials Project"}, {"formula": "NiP2", "space_group": "Pnnm", "share_of_atoms": 0.1, "formation_energy_eV_per_atom": -0.453, "structure_is_by_analogy": true}], "energy_above_that_mixture_meV_per_atom": 79}, "notes_on_the_results": {"notes": ["Through its 3 P and 3 Te, Ni shares a face with 1 Ni, edges with 6 Ni, and corners with 6 Ni (Ni–P–Ni 129°).", "The strongest bonds, judged by their lengths, form layers, and the shortest contact between those is Te–Te at 4.15 Å.", "The formation energy is relative to ferromagnetic fcc Ni, black P (measured enthalpies usually start from red P or else from white P, which lies higher) and trigonal Te.", "The relaxed crystal is itself among the listed phases, one built by analogy with a form of Ni₂SbTe₂.", "No lower state came from starting with parallel or opposed spins."]}, "run_times": {"relaxation_and_ground_state": ["The learned potential PET-OMat, first guess at the structure, which DFT may not use (10 atoms): 8 s on 4 vCPUs (AMD EPYC).", "r²SCAN+rVV10 single point, 8 runs (10 atoms): from 10 s (200 k-points, light settings) to 27 s (200 k-points, spin-polarised, light settings) on 4 vCPUs (AMD EPYC), summing to 2.3 min.", "r²SCAN+rVV10 single point, 2 runs (20 atoms, 100 k-points, spin-polarised, light settings): 15 to 16 s each on 16 vCPUs (AMD EPYC).", "r²SCAN+rVV10 relaxation, 2 runs (10 atoms, 7 steps): 10 s (363 k-points) and 13 s (588 k-points) on 16 vCPUs (AMD EPYC).", "r²SCAN+rVV10 single point with band energies (10 atoms, 363 k-points, bands at 111 k-points): 14 s on 16 vCPUs (AMD EPYC).", "r²SCAN+rVV10 single point with density of states (10 atoms, 128 k-points, 1,024-point k-mesh for the density of states): 11 s on 16 vCPUs (AMD EPYC).", "r²SCAN+rVV10+SOC single point with density of states (10 atoms, 128 k-points, 1,024-point k-mesh for the density of states): 18 s on 16 vCPUs (AMD EPYC).", "Together these used 36 vCPU-minutes."]}}